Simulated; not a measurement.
{"formula": "Ga2V2O7", "space_group": "C2/c", "property": "a calculation that gave no result", "of": {"calculation": "magnetocrystalline anisotropy", "settings": {"functional": "r2SCAN", "self-consistent": false}}, "method": {"name": "magnetocrystalline anisotropy, for the crystal as relaxed in r²SCAN+U (U = 1 eV on V)", "program": "dft"}, "notes": ["The remaining notes are on the crystal's structure and ground state.", "r²SCAN+U can choose the wrong magnetic order, or give one to a crystal that really has none.", "A U can give moments to a compound with one d electron that really has none, as it does the metal SrVO₃, and VO₂, whose ions really pair."], "caution": "The crystal's structure or ground state is in some doubt; see the notes after the results.", "structure": {"cell": {"a": 6.426, "b": 8.319, "c": 10.155, "beta": 105.02}, "sites": [["Ga", "8f", 0.0394, 0.1777, 0.4899], ["V", "8f", 0.2394, 0.4756, 0.1973], ["O", "4e", 0, 0.4998, 0.25], ["O", "8f", 0.053, 0.0263, 0.6313], ["O", "8f", 0.1882, 0.2969, 0.1085], ["O", "8f", 0.2231, 0.3423, 0.5915]], "relaxed_in": "r²SCAN+U (U = 1 eV on V)", "starting_structure": "a calculated one from the Alexandria database"}, "ground_state": {"method": "r²SCAN+U", "program": "dft", "energy_above_hull_meV_per_atom": 74, "magnetic_order": "ferromagnetic", "kind_of_order_is_decided_in_this_method": false}, "notes_on_the_results": {"notes": ["The anisotropy is not settled, since second variation couldn't be solved, and self-consistent runs alone aren't made for an order of so low a symmetry. The finest k-mesh has 75 points, with a smearing of 0.05 eV.", "The remaining notes are on the crystal's structure and ground state.", "The magnetic order is undecided, since the lowest states are too close to rank with confidence.", "The gap depends on the order: in r²SCAN+U and on the same k-points, another state, with opposed spins and no net moment, has a gap that is 0.25 eV wider."]}, "run_times": {"this_calculation": ["r²SCAN single point with force-theorem magnetic anisotropy, stopped by an error (22 atoms, 75 k-points, spin-polarised): 42 s on 16 vCPUs (AMD EPYC).", "r²SCAN single point (22 atoms, 75 k-points, spin-polarised): 20 s on 16 vCPUs (AMD EPYC).", "pymatgen, Ewald sums of magnetic dipoles: 1 s on 4 vCPUs (Intel Xeon).", "Together these used 17 vCPU-minutes."]}}